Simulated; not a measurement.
{"formula": "Fe5Co3", "space_group": "P4/mmm", "property": "plasma frequency and Fermi velocity", "method": {"name": "r²SCAN", "program": "The DFT code and BoltzTraP2 26.3.1", "known_error": "In our tests on 28 metals, its plasma frequencies missed the measured ones by 13% in the median and were mostly too high, most of all in the magnets Fe and FeSn, at 1.7 and 2.6 times the measured."}, "notes": ["BoltzTraP2 interpolated the bands from 1309 irreducible k-points. The sums over the Fermi surface are at 300 K, without spin–orbit coupling. The plasma frequency is Drude's, unscreened. All electrons are taken to have one mean free path λ, which isn't calculated. Correlations that make electrons heavier are left out.", "These are the figures of the magnetic order that is given, and can change much with that order.", "The remaining notes are on the crystal's structure and ground state.", "r²SCAN puts the magnetic metals Cr, Fe and Co too low in energy beside many of their compounds, so one that has been made can seem unstable, most of all where that element is among its competing phases.", "r²SCAN can give a metal moments that are too large, or that the real one lacks, and can choose the wrong order."], "structure": {"cell": {"a": 2.83, "c": 11.454}, "sites": [["Fe", "1a", 0, 0, 0], ["Fe", "2g", 0, 0, 0.2472], ["Fe", "2h", 0.5, 0.5, 0.3772], ["Co", "1b", 0, 0, 0.5], ["Co", "2h", 0.5, 0.5, 0.1237]], "relaxed_in": "r²SCAN", "starting_structure": "a calculated one from the Alexandria database"}, "values": {"plasma_frequency_eV": 6.57, "rms_fermi_velocity_1e5_m_per_s": 7.57, "resistivity_times_mean_free_path_1e-16_ohm_m2": 10.5, "lowest_plasma_frequency_eV": 6.55, "highest_plasma_frequency_eV": 6.58, "resistivity_times_mean_free_path_along_best_axis_1e-16_ohm_m2": 9.88, "resistivity_times_mean_free_path_along_worst_axis_1e-16_ohm_m2": 12.1, "spin_polarisation_of_current_percent": 78}, "ground_state": {"method": "r²SCAN", "program": "dft", "energy_above_hull_meV_per_atom": 2, "magnetic_order": "ferromagnetic"}, "notes_on_the_results": {"notes": ["The plasma frequency is 6.58 eV in the ab plane and 6.55 along c, with a root mean square of 6.57.", "The resistivity times λ is 9.88 × 10⁻¹⁶ Ω m² in the ab plane and 12.1 along c, with a harmonic mean of 10.5.", "The mean plasma frequency is 6.20 eV for the majority spin and 2.18 eV for the minority spin, which add in squares. In these sums the two spins have 0.13 and 0.20 states per eV and atom, with root-mean-square velocities of 11.3 and 3.23 × 10⁵ m/s. With one relaxation time, the current's spin polarisation is 78%, in favour of the majority spin."]}, "run_times": {"this_property": ["r²SCAN single point with band energies, 10 runs (8 atoms, 864 k-points, spin-polarised): from 9 s (bands at 90 k-points) to 28 s (bands at 320 k-points) on 16 vCPUs, summing to 3.0 min.", "BoltzTraP2, band interpolation and Boltzmann transport, 4 runs (8 atoms, 16 bands): from 24 s (207 irreducible k-points) to 34 s (1,309 irreducible k-points) on 4 vCPUs (Intel Xeon), summing to 2.0 min.", "Together these used 56 vCPU-minutes."]}}